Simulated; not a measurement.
{"material": "amorphous SiO₂/largely crystalline HfO₂ with an oxide layer of 75% Na and 25% Dy", "family": "dipole layers between amorphous silica and largely crystalline hafnia", "design": {"dopant": "Na", "codopant": "Dy", "share": 25}, "added_cations_1e14_per_cm2": {"Dy": 1.81, "Na": 5.44}, "method": "Learned potentials made this structure. NEP89 quenched the two films, and PET-MAD relaxed them, and then, with every mass set to 25 u, melted the middle of the stack at 5000 K, held it at 3200 K for 4.5 ps, cooled it to 1400 K in 9 ps and then to 100 K, and relaxed it. r²SCAN in our DFT code at 500 eV (PAW, Γ point, dipole correction) then relaxed it for up to 12 steps, towards 0.12 eV/Å. Atoms tagged 0 stayed where the potentials put them, and those tagged 2 moved as one body. The undoped stacks' and crystalline oxides' values were calculated beforehand in our DFT code, with the same PAW files. A threshold shift is the vacuum step of a blank, which is the same stack with a layer of HfO₂, less this stack's. The learned potential is poor for open 4f shells, so it melted Y in place of Dy, and only the DFT relaxation tells the two apart. There Dy is trivalent, with its 4f electrons held in the core, so their levels are left out of the gap.", "check_against_measurements": "This method missed its check: for six elements, differences between mean shifts were 0.32 V off, where 0.25 was allowed and predicting no change gives 0.44. That supports a large change's direction, and not its size. The other quantities are unchecked. Measured with Dy alone, in other stacks: about −0.25 V from a 1 nm cap, of which an unknown share reached the interface (Van Elshocht et al., Journal of Vacuum Science and Technology B 27, 209, 2009). No measured shift was compared for Na.", "limits": "There is no silicon channel, gate metal or fixed charge, and the layer was put at the interface by hand. The potentials have no explicit long-range electrostatics. PET-MAD's energies favour large dipoles more than r²SCAN's do, so it probably exaggerates differences between layers. The slab's free faces can set its gap. The melt's height is fixed by an assumed volume for each oxide, which the added thickness mostly repeats.", "note": "This is one small glass. Its step scatters from glass to glass by 0.6 to 1.2 V, depending on the layer, so only the mean of many is a prediction. A state's shares are as our DFT code divides it among the atoms, and another division would give other shares.", "caution": "Some of these results are doubtful; see the notes after them.", "zero_of_the_shifts": "The blank only adds HfO₂ to HfO₂, which should shift nothing, yet its vacuum step lies 0.26 ± 0.05 V from that of the stack with no layer, for an unknown cause. So the zero of these shifts is unsure by about that much, and those from the blank were mostly more negative than the measured ones.", "threshold_shift_of_all_cells_V": {"mean": -1.34, "standard_error": 0.082, "cells": 127, "mean_from_the_stack_with_no_layer": -1.087}, "r2SCAN": {"vacuum_step_hafnia_less_silica_eV": 0.236, "slab_gap_eV": 3.71, "highest_filled_state_shares": {"Si": 0.02, "O": 0.93, "Hf": 0.02, "Dy": 0.02, "Na": 0.01}, "lowest_empty_state_shares": {"Si": 0.37, "O": 0.62, "Hf": 0.0, "Dy": 0.0, "Na": 0.01}, "threshold_shift_V": -0.857, "largest_force_left_eV_per_angstrom": 0.118, "dopants": {"Dy": {"effective_coordination_number": 5.38, "oxygen_bond_angstrom": 2.243, "share_of_its_oxygens_on_Si": 0.36, "share_of_its_oxygens_on_Hf": 0.64}, "Na": {"effective_coordination_number": 4.29, "oxygen_bond_angstrom": 2.301, "share_of_its_oxygens_on_Si": 0.7, "share_of_its_oxygens_on_Hf": 0.43}}, "Si_O_Si_bridges": 44, "oxygens_on_one_Si": 8, "O_O_bonds": 0}, "structure_from_the_learned_potentials": {"cell_angstrom": [10.5, 10.5, 29.0], "elements": "Si O O Si Si O O O O Si O O O Si O Si O Si O O O O Si O Si Si Si Si O O Si O O O Si Si Si Si O O O O Si O O O Si O O O O O O O O Si O O O O O O O O O Si O Si O Si O Si O O O Hf O O Hf O Hf Hf Hf O O Hf Hf O Hf O O O Hf O Hf O O O O O Hf Hf O O Hf O Hf O O O O O O Hf Hf O O Hf O O O O O Hf O Hf O O O Hf O Hf O O O Hf Hf O O Hf O O O O O O Dy O Na Na Na Na Na O Dy O O Na", "tags": "01111010111010101101110001110011001101001000010100111111110111100010000121221121212121122221121111212221221111211112212212112222221221121211212111111111111111", "positions_angstrom": [[6.169, 8.598, 8.821], [0.681, 0.256, 11.741], [9.662, 3.098, 10.208], [9.875, 10.06, 11.122], [8.629, 4.048, 14.383], [3.147, 6.063, 7.062], [2.916, 5.375, 11.329], [7.966, 6.501, 6.318], [5.329, 8.092, 10.118], [7.982, 8.166, 12.445], [9.251, 4.282, 12.758], [3.481, 0.656, 8.482], [5.063, 6.475, 15.418], [1.668, 5.991, 7.752], [6.388, 8.576, 12.447], [1.436, 3.488, 6.453], [1.61, 9.133, 13.85], [1.459, 1.475, 12.492], [7.749, 8.847, 9.012], [4.766, 3.586, 11.582], [5.05, 1.23, 10.491], [1.476, 7.443, 11.834], [9.06, 3.06, 6.798], [9.16, 4.525, 7.443], [2.323, 1.757, 8.669], [10.243, 3.879, 11.535], [2.227, 10.427, 14.73], [1.64, 6.199, 10.792], [2.502, 4.258, 5.44], [5.231, 5.897, 5.662], [8.859, 7.888, 9.693], [8.757, 2.477, 14.627], [0.892, 1.212, 9.191], [1.892, 6.64, 9.232], [5.172, 7.806, 11.69], [3.668, 5.796, 15.012], [6.396, 6.218, 6.806], [2.405, 7.96, 13.07], [6.425, 4.864, 7.743], [9.197, 1.808, 7.832], [8.297, 7.416, 13.773], [5.918, 7.503, 7.662], [6.14, 3.351, 7.166], [2.119, 2.193, 7.117], [5.834, 2.175, 8.236], [2.98, 2.79, 9.759], [3.899, 4.96, 6.089], [3.831, 8.374, 12.381], [10.445, 3.09, 5.858], [4.702, 3.563, 6.417], [2.643, 6.866, 14.22], [3.011, 1.546, 12.062], [0.876, 2.93, 12.162], [0.338, 5.26, 10.924], [3.93, 4.707, 13.766], [3.948, 2.308, 11.006], [5.279, 6.185, 11.951], [9.078, 0.622, 10.207], [7.493, 2.953, 6.284], [9.292, 4.842, 15.698], [8.214, 7.261, 11.075], [10.138, 8.772, 10.15], [2.634, 5.088, 16.04], [9.209, 6.753, 8.65], [0.376, 6.528, 6.831], [5.028, 0.92, 8.9], [8.9, 9.525, 12.321], [9.854, 1.72, 9.314], [5.696, 10.062, 8.4], [9.309, 6.097, 7.201], [1.32, 4.409, 7.813], [4.194, 4.967, 12.216], [7.453, 10.094, 21.742], [7.385, 5.601, 17.743], [2.199, 2.359, 23.508], [5.703, 3.73, 22.033], [7.574, 0.256, 18.151], [0.552, 8.715, 18.022], [3.955, 6.314, 23.136], [2.276, 8.686, 19.93], [2.203, 3.729, 22.035], [5.683, 9.922, 18.083], [9.202, 8.98, 22.035], [5.718, 0.923, 19.605], [5.706, 5.168, 23.559], [7.617, 1.815, 19.477], [0.437, 7.265, 19.426], [7.451, 7.568, 21.551], [0.455, 6.315, 23.136], [0.45, 7.567, 21.551], [9.203, 7.61, 23.509], [9.151, 7.796, 16.321], [2.339, 9.801, 18.142], [5.705, 10.419, 23.558], [2.305, 4.745, 18.086], [1.744, 10.381, 16.256], [9.178, 6.1, 19.478], [9.194, 3.489, 19.821], [2.2, 7.609, 23.51], [7.469, 3.012, 17.802], [2.202, 8.979, 22.037], [7.455, 6.315, 23.135], [3.948, 7.567, 21.552], [3.955, 0.578, 17.906], [0.453, 1.066, 23.133], [0.453, 10.093, 21.745], [0.451, 2.172, 19.482], [5.688, 8.665, 19.909], [9.35, 0.14, 16.215], [2.204, 6.187, 19.593], [0.449, 2.317, 21.549], [2.268, 3.476, 19.83], [7.181, 4.727, 14.279], [9.287, 4.639, 18.019], [7.424, 7.231, 19.439], [9.203, 10.418, 23.559], [3.946, 2.317, 21.549], [5.692, 4.592, 18.369], [0.455, 4.844, 21.746], [2.204, 10.418, 23.559], [0.445, 3.245, 17.764], [5.7, 2.36, 23.504], [2.025, 0.918, 19.364], [4.002, 7.28, 19.469], [2.206, 5.167, 23.56], [3.953, 1.066, 23.134], [9.2, 2.36, 23.504], [3.953, 4.844, 21.745], [5.701, 7.61, 23.507], [9.203, 3.731, 22.033], [4.088, 5.771, 18.063], [7.454, 1.067, 23.132], [3.952, 10.093, 21.745], [9.093, 8.594, 19.776], [5.776, 6.084, 19.784], [5.702, 8.981, 22.034], [3.954, 1.989, 19.396], [7.448, 2.319, 21.548], [5.694, 3.406, 19.934], [9.068, 9.277, 17.62], [9.204, 5.169, 23.559], [0.501, 5.795, 17.85], [7.454, 4.846, 21.743], [3.942, 8.553, 17.882], [1.33, 1.183, 14.069], [3.732, 0.161, 14.458], [7.65, 1.394, 16.177], [4.084, 3.273, 17.83], [7.296, 5.141, 12.027], [0.241, 1.952, 15.848], [9.814, 9.183, 14.571], [4.195, 1.702, 15.983], [0.518, 6.45, 15.701], [5.984, 0.097, 16.159], [7.41, 6.55, 15.662], [7.083, 8.289, 17.746], [9.474, 0.927, 19.439], [5.342, 9.309, 14.485]]}, "structure_after_r2SCAN": {"cell_angstrom": [10.5, 10.5, 29.0], "elements": "Si O O Si Si O O O O Si O O O Si O Si O Si O O O O Si O Si Si Si Si O O Si O O O Si Si Si Si O O O O Si O O O Si O O O O O O O O Si O O O O O O O O O Si O Si O Si O Si O O O Hf O O Hf O Hf Hf Hf O O Hf Hf O Hf O O O Hf O Hf O O O O O Hf Hf O O Hf O Hf O O O O O O Hf Hf O O Hf O O O O O Hf O Hf O O O Hf O Hf O O O Hf Hf O O Hf O O O O O O Dy O Na Na Na Na Na O Dy O O Na", "tags": "01111010111010101101110001110011001101001000010100111111110111100010000121221121212121122221121111212221221111211112212212112222221221121211212111111111111111", "positions_angstrom": [[6.169, 8.598, 8.821], [0.752, 0.18, 11.756], [9.688, 3.084, 10.203], [9.918, 10.039, 11.138], [8.906, 3.786, 14.44], [3.147, 6.063, 7.062], [3.03, 5.382, 11.26], [7.966, 6.501, 6.318], [5.336, 8.094, 10.096], [8.0, 8.144, 12.447], [9.37, 4.188, 12.797], [3.481, 0.656, 8.482], [5.335, 6.459, 15.227], [1.668, 5.991, 7.752], [6.421, 8.572, 12.435], [1.436, 3.488, 6.453], [1.737, 9.018, 13.861], [1.559, 1.385, 12.504], [7.749, 8.847, 9.012], [4.866, 3.572, 11.44], [5.086, 1.2, 10.478], [1.484, 7.336, 11.888], [9.06, 3.06, 6.798], [9.16, 4.525, 7.443], [2.323, 1.757, 8.669], [10.317, 3.799, 11.546], [2.472, 10.278, 14.7], [1.694, 6.149, 10.792], [2.502, 4.258, 5.44], [5.231, 5.897, 5.662], [8.867, 7.894, 9.693], [9.022, 2.199, 14.522], [0.892, 1.212, 9.191], [1.892, 6.64, 9.232], [5.241, 7.778, 11.658], [3.964, 5.695, 14.921], [6.396, 6.218, 6.806], [2.496, 7.84, 13.069], [6.425, 4.864, 7.743], [9.197, 1.808, 7.832], [8.308, 7.288, 13.716], [5.918, 7.503, 7.662], [6.14, 3.351, 7.166], [2.119, 2.193, 7.117], [5.834, 2.175, 8.236], [3.006, 2.787, 9.739], [3.899, 4.96, 6.089], [3.856, 8.26, 12.29], [10.445, 3.09, 5.858], [4.702, 3.563, 6.417], [2.835, 6.751, 14.205], [3.091, 1.515, 12.027], [0.93, 2.817, 12.161], [0.44, 5.16, 10.924], [4.161, 4.649, 13.643], [3.998, 2.294, 10.973], [5.426, 6.157, 11.856], [9.114, 0.61, 10.231], [7.493, 2.953, 6.284], [9.755, 4.479, 15.678], [8.238, 7.261, 11.065], [10.158, 8.77, 10.132], [3.035, 4.902, 15.969], [9.209, 6.753, 8.65], [0.376, 6.528, 6.831], [5.028, 0.92, 8.9], [8.951, 9.48, 12.337], [9.854, 1.72, 9.314], [5.696, 10.062, 8.4], [9.309, 6.097, 7.201], [1.32, 4.409, 7.813], [4.333, 4.95, 12.094], [7.973, 9.626, 21.624], [7.88, 5.213, 17.671], [2.719, 1.89, 23.39], [6.223, 3.262, 21.914], [8.03, -0.164, 18.021], [1.049, 8.323, 17.886], [4.475, 5.845, 23.017], [2.768, 8.248, 19.803], [2.722, 3.26, 21.916], [6.149, 9.5, 18.009], [9.722, 8.512, 21.917], [6.226, 0.498, 19.5], [6.225, 4.7, 23.44], [8.136, 1.384, 19.341], [0.939, 6.867, 19.307], [7.971, 7.1, 21.433], [0.975, 5.847, 23.017], [0.97, 7.099, 21.432], [9.722, 7.141, 23.39], [9.618, 7.464, 16.184], [2.814, 9.417, 18.05], [6.224, 9.95, 23.44], [2.797, 4.36, 17.978], [2.136, 10.245, 16.266], [9.68, 5.667, 19.41], [9.699, 3.022, 19.705], [2.72, 7.14, 23.392], [7.967, 2.583, 17.68], [2.722, 8.511, 21.918], [7.974, 5.846, 23.016], [4.467, 7.099, 21.434], [4.446, 0.171, 17.817], [0.973, 0.597, 23.014], [0.972, 9.624, 21.626], [0.974, 1.763, 19.362], [6.197, 8.22, 19.784], [9.76, -0.22, 16.07], [2.713, 5.761, 19.471], [0.969, 1.848, 21.43], [2.794, 3.05, 19.712], [7.46, 4.484, 14.524], [9.788, 4.254, 17.929], [7.924, 6.792, 19.338], [9.722, 9.95, 23.44], [4.466, 1.848, 21.431], [6.201, 4.164, 18.273], [0.974, 4.376, 21.627], [2.723, 9.949, 23.441], [0.988, 2.899, 17.678], [6.22, 1.891, 23.386], [2.537, 0.494, 19.304], [4.505, 6.853, 19.345], [2.725, 4.698, 23.442], [4.473, 0.597, 23.015], [9.72, 1.891, 23.386], [4.473, 4.375, 21.627], [6.22, 7.141, 23.388], [9.723, 3.262, 21.914], [4.62, 5.363, 17.935], [7.973, 0.598, 23.013], [4.472, 9.624, 21.627], [9.598, 8.167, 19.642], [6.277, 5.642, 19.691], [6.222, 8.512, 21.916], [4.46, 1.578, 19.286], [7.968, 1.851, 21.43], [6.21, 2.958, 19.812], [9.57, 8.933, 17.522], [9.724, 4.7, 23.44], [0.978, 5.429, 17.764], [7.974, 4.377, 21.624], [4.41, 8.152, 17.769], [1.589, 1.064, 14.074], [3.973, -0.115, 14.318], [8.026, 0.962, 16.04], [4.589, 2.866, 17.701], [7.442, 5.25, 12.408], [0.513, 1.706, 15.839], [10.034, 8.818, 14.431], [4.648, 1.3, 15.889], [0.929, 6.129, 15.654], [6.393, -0.38, 16.045], [7.742, 6.394, 15.726], [7.561, 7.862, 17.631], [10.032, 0.484, 19.137], [5.336, 8.758, 14.7]]}, "notes_on_the_results": {"known_limit": "Where our DFT code holds a lanthanide's 4f shell in the core, it uses pslibrary's PAW files with an added f projector. That projector was set by agreement with VASP, so a repeat in VASP isn't wholly independent. "}, "run_times": ["melt and quench of 2 cells with the learned potential PET-MAD, 64 runs (158 atoms): 2,603 to 5,170 s each on 4 vCPUs (AMD EPYC, Intel Xeon).", "r²SCAN relaxation in our DFT code, 127 runs (158 atoms): 119 to 779 s each on 16 vCPUs (AMD EPYC, Intel Xeon).", "HSE06 single point in our DFT code, 4 runs (158 atoms): 431 to 1,361 s each on 16 vCPUs (AMD EPYC, Intel Xeon)."]}